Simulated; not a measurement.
{"formula": "Na3Y3IrO8", "space_group": "R-3m", "property": "band gap", "method": {"name": "HSE06, without phonons or spin–orbit coupling", "program": "The DFT code (and the DFT code for the ground state's spin–orbit coupling)", "known_error": "In our one test on a magnet of a 4d or 5d metal HSE06's gap was about 2 eV wider than the measured one, and in 44 magnetic insulators of 3d metals it missed by 0.7 eV on average."}, "notes": ["Whether the gap is direct is judged in the zone of the magnetic cell, which is twice as large as the crystal's primitive cell and folds its bands.", "HSE06 with spin–orbit coupling isn't set up here for magnets.", "Spin–orbit coupling, which is left out, may change this gap.", "An atomic sphere holds only a third to three quarters of a 4d or 5d ion's spin.", "The remaining notes are on the crystal's structure and ground state.", "The magnetic orders were compared without spin–orbit coupling, which is strong on Ir, and can change which is lowest.", "r²SCAN can choose the wrong magnetic order, or give one to a crystal that really has none."], "caution": "Some of these results are doubtful; see the notes after them.", "values": {"band_gap_eV": 1.69, "gap_type": "indirect", "least_direct_gap_eV": 1.73, "band_gap_with_spin_orbit_eV": null, "sizes_of_the_largest_moments_within_atomic_spheres_μB": {"Ir": 0.55}}, "structure": {"cell": {"a": 6.651, "c": 16.371}, "sites": [["Na", "9d", 0.5, 0, 0.5], ["Y", "9e", 0.5, 0, 0], ["Ir", "3a", 0, 0, 0], ["O", "6c", 0, 0, 0.263], ["O", "18h", 0.1522, 0.8478, 0.0675]], "relaxed_in": "r²SCAN", "starting_structure": "a calculated one from the Alexandria database"}, "ground_state": {"method": "r²SCAN", "program": "The DFT code, and the DFT code for spin–orbit coupling, in r²SCAN's locally collinear form", "energy_above_hull_meV_per_atom": 89, "band_gap_eV": 0.35, "band_gap_with_spin_orbit_eV": 0.49, "magnetic_order": "antiferromagnetic"}, "notes_on_the_results": {"notes": ["HSE06 can hold up moments and open a false gap in a compound of a 4d or 5d metal that is really a metal, as many ruthenates and molybdates are.", "The remaining notes are on the crystal's structure and ground state.", "A distortion to a lower symmetry strains the crystal by up to 0.5% and shifts atoms by up to 0.04 Å, which is averaged out in the structure that is given.", "Spin–orbit coupling takes the ground state's largest spin moment from 0.51 to 0.08 μB.", "The two runs' gaps are 0.51 eV with the coupling and 0.37 eV without it, and the gap that is given adds that change to the ground state's own. With the coupling, single spins ended up to 67° from their starting order and axis, so its changes include that.", "With spin–orbit coupling, Ir's spin density can point many ways within each atom, and r²SCAN has no unique form for that. The run with it takes the locally collinear form, which follows the spin's direction at each point. The gap and Ir's spin can depend strongly on that choice, and on the code. The projected form, which is the DFT code's default and takes only the spin along one axis, tends to give narrower gaps, and the multicollinear form wider ones. None is known to be the most accurate."]}, "run_times": {"this_property": ["HSE06 single point with band energies (30 atoms, 24 k-points, bands at 4 k-points, spin-polarised): 4.0 min on 16 vCPUs (Intel Xeon)."]}}